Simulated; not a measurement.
{"formula": "Mg5ZnGa4", "space_group": "P4/mmm", "property": "Bader charges", "method": {"name": "r²SCAN, with Bader's analysis of the density", "program": "our DFT code", "known_error": "In our tests on over 100 crystals, our DFT code's and VASP's mean charges of an element differed by 0.01 e in the median, and by about 0.3 e at most, in perchlorates, where our DFT code's match a calculation with all the electrons."}, "notes": ["A Bader charge is not an oxidation state: in a salt it's usually smaller, and in an alloy it also counts how the atoms share the space.", "Our own script averages the atoms' charges, and gives any maximum of the density on a bond between two like atoms of a non-metal or metalloid to those atoms.", "Electrons between the atoms, as in an electride, count as an atom's unless the density has a maximum there."], "values": {"mean_charges_e": {"Mg": 1.54, "Zn": -1.57, "Ga": -1.54}, "mean_basin_volumes_Å3": {"Mg": 6.6, "Zn": 28.4, "Ga": 30.6}}, "structure": {"cell": {"a": 3.227, "c": 17.649}, "sites": [["Mg", "1a", 0, 0, 0], ["Mg", "2g", 0, 0, 0.2042], ["Mg", "2g", 0, 0, 0.4062], ["Zn", "1d", 0.5, 0.5, 0.5], ["Ga", "2h", 0.5, 0.5, 0.1021], ["Ga", "2h", 0.5, 0.5, 0.3055]], "relaxed_in": "r²SCAN", "starting_structure": "a calculated one from the Alexandria database"}, "ground_state": {"method": "r²SCAN", "program": "our DFT code", "energy_above_hull_meV_per_atom": 63, "magnetic_order": "none"}, "run_times": {"this_property": ["Our DFT code, r²SCAN single point with Bader charges (10 atoms, 484 k-points): 17 s on 4 vCPUs (AMD EPYC)."]}}